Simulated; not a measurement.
{"material": "amorphous SiO₂/largely crystalline HfO₂ with an oxide layer of 75% Dy and 25% Al", "family": "dipole layers between amorphous silica and largely crystalline hafnia", "design": {"dopant": "Dy", "codopant": "Al", "share": 25}, "added_cations_1e14_per_cm2": {"Al": 1.81, "Dy": 5.44}, "method": "Learned potentials made this structure. NEP89 quenched the two films, and PET-MAD relaxed them, and then, with every mass set to 25 u, melted the middle of the stack at 5000 K, held it at 3200 K for 4.5 ps, cooled it to 1400 K in 9 ps and then to 100 K, and relaxed it. r²SCAN in our DFT code at 500 eV (PAW, Γ point, dipole correction) then relaxed it for up to 12 steps, towards 0.12 eV/Å. Atoms tagged 0 stayed where the potentials put them, and those tagged 2 moved as one body. The undoped stacks' and crystalline oxides' values were calculated beforehand in our DFT code, with the same PAW files. A threshold shift is the vacuum step of a blank, which is the same stack with a layer of HfO₂, less this stack's. The learned potential is poor for open 4f shells, so it melted Y in place of Dy, and only the DFT relaxation tells the two apart. There Dy is trivalent, with its 4f electrons held in the core, so their levels are left out of the gap.", "check_against_measurements": "This method missed its check: for six elements, differences between mean shifts were 0.32 V off, where 0.25 was allowed and predicting no change gives 0.44. That supports a large change's direction, and not its size. The other quantities are unchecked. Measured with Al alone, in other stacks: +40 mV for each 10¹⁴/cm² (Suarez-Segovia et al., IEEE Electron Device Letters), and +0.12 V for 0.56 nm of its oxide (Zheng et al., IEEE Transactions on Electron Devices, 2022). Measured with Dy alone, in other stacks: about −0.25 V from a 1 nm cap, of which an unknown share reached the interface (Van Elshocht et al., Journal of Vacuum Science and Technology B 27, 209, 2009).", "limits": "There is no silicon channel, gate metal or fixed charge, and the layer was put at the interface by hand. The potentials have no explicit long-range electrostatics. PET-MAD's energies favour large dipoles more than r²SCAN's do, so it probably exaggerates differences between layers. The slab's free faces can set its gap. The melt's height is fixed by an assumed volume for each oxide, which the added thickness mostly repeats.", "note": "This is one small glass. Its step scatters from glass to glass by 0.6 to 1.2 V, depending on the layer, so only the mean of many is a prediction. A state's shares are as our DFT code divides it among the atoms, and another division would give other shares.", "caution": "Some of these results are doubtful; see the notes after them.", "zero_of_the_shifts": "The blank only adds HfO₂ to HfO₂, which should shift nothing, yet its vacuum step lies 0.26 ± 0.05 V from that of the stack with no layer, for an unknown cause. So the zero of these shifts is unsure by about that much, and those from the blank were mostly more negative than the measured ones.", "threshold_shift_of_all_cells_V": {"mean": -0.287, "standard_error": 0.082, "cells": 128, "mean_from_the_stack_with_no_layer": -0.023}, "r2SCAN": {"vacuum_step_hafnia_less_silica_eV": -1.22, "slab_gap_eV": 4.514, "highest_filled_state_shares": {"Si": 0.0, "O": 0.95, "Hf": 0.04, "Dy": 0.0, "Al": 0.0}, "lowest_empty_state_shares": {"Si": 0.0, "O": 0.39, "Hf": 0.61, "Dy": 0.0, "Al": 0.0}, "threshold_shift_V": -0.047, "largest_force_left_eV_per_angstrom": 0.12, "dopants": {"Al": {"effective_coordination_number": 4.19, "oxygen_bond_angstrom": 1.781, "share_of_its_oxygens_on_Si": 0.44, "share_of_its_oxygens_on_Hf": 0.56}, "Dy": {"effective_coordination_number": 4.8, "oxygen_bond_angstrom": 2.259, "share_of_its_oxygens_on_Si": 0.5, "share_of_its_oxygens_on_Hf": 0.45}}, "Si_O_Si_bridges": 41, "oxygens_on_one_Si": 14, "O_O_bonds": 0}, "structure_from_the_learned_potentials": {"cell_angstrom": [10.5, 10.5, 29.0], "elements": "Si O Si O O O O O O Si O O Si O O O Si O O O Si O O O Si O O O O O Si O Si Si Si Si Si Si O O O O O Si Si O O O Si O O Si O Si Si O O Si O Si O O O O Si O O O O O Si O O O O Hf O O O O Hf O O Hf O Hf Hf O O O O O Hf O Hf O Hf O Hf Hf Hf O Hf O Hf O Hf O Hf O O Hf O O Hf O Hf O O O O O O Hf Hf Hf Hf O O O O Hf O O O O O O O O O Hf O O O Dy Dy O Al Dy O O O Dy Dy O O O O O O Al O Dy", "tags": "11010110011110111000000011111010111100011100100100101001100110111001000112222112122212121111211211121212221122211211221112111221122222221111221211111111111111111111", "positions_angstrom": [[1.361, 0.106, 13.059], [6.224, 0.149, 14.685], [9.562, 9.841, 6.469], [3.836, 6.854, 16.592], [8.583, 8.67, 5.861], [8.332, 4.917, 12.213], [1.862, 1.284, 11.99], [3.155, 3.699, 8.025], [9.185, 4.072, 5.765], [3.201, 5.585, 11.472], [2.761, 0.776, 9.604], [0.168, 0.616, 10.073], [7.889, 8.185, 9.629], [2.905, 9.26, 7.757], [4.325, 9.357, 9.939], [5.791, 3.27, 10.126], [2.898, 9.686, 9.303], [1.441, 1.63, 7.46], [7.373, 2.01, 5.944], [2.531, 6.176, 7.474], [7.741, 3.559, 6.396], [5.068, 5.57, 7.754], [2.299, 7.861, 5.534], [6.284, 1.317, 8.216], [1.524, 1.452, 10.393], [1.342, 2.931, 9.794], [9.413, 8.777, 9.833], [6.916, 6.942, 12.969], [8.92, 9.739, 14.668], [8.574, 0.166, 7.486], [7.531, 10.19, 15.473], [7.752, 3.458, 8.051], [5.338, 7.101, 12.773], [6.867, 2.561, 9.165], [8.176, 6.521, 12.036], [7.418, 1.174, 11.637], [7.122, 0.737, 6.959], [2.515, 6.272, 5.857], [0.587, 4.054, 7.48], [4.64, 6.949, 14.196], [7.396, 2.446, 12.71], [3.259, 5.586, 9.853], [2.121, 0.061, 5.556], [1.067, 1.28, 5.891], [5.48, 9.614, 11.027], [4.037, 5.784, 5.38], [10.129, 0.573, 5.557], [1.617, 8.95, 10.03], [3.575, 5.255, 8.309], [0.416, 9.106, 6.981], [7.892, 6.786, 10.449], [7.108, 8.424, 6.56], [0.224, 9.659, 12.166], [5.492, 5.781, 6.194], [1.964, 9.177, 6.431], [5.799, 0.662, 11.548], [5.076, 8.596, 12.211], [1.657, 3.068, 8.196], [7.347, 8.009, 8.12], [7.853, 3.916, 13.429], [6.856, 9.187, 10.322], [6.373, 9.893, 6.401], [2.34, 6.7, 12.199], [2.974, 4.096, 12.121], [0.17, 9.546, 10.45], [0.985, 2.749, 5.182], [1.237, 5.369, 5.309], [7.889, 1.778, 10.214], [6.233, 7.219, 5.928], [6.572, 4.59, 5.868], [0.334, 4.105, 5.879], [8.115, 1.166, 16.062], [9.49, 6.75, 18.057], [2.356, 8.163, 21.997], [0.593, 3.23, 23.812], [4.105, 7.05, 22.284], [5.851, 5.643, 21.798], [0.603, 1.642, 20.162], [4.042, 2.572, 14.262], [7.609, 0.423, 23.749], [5.706, 0.309, 19.497], [4.101, 3.234, 23.811], [0.6, 0.421, 23.755], [4.099, 1.799, 22.286], [9.316, 4.145, 17.964], [0.605, 7.047, 22.291], [9.412, 5.482, 19.693], [7.597, 3.233, 23.808], [7.279, 3.979, 19.581], [7.726, 6.495, 16.228], [9.286, 7.539, 12.611], [6.551, 3.703, 16.746], [9.347, 4.382, 23.386], [0.624, 4.274, 19.937], [5.757, 5.27, 19.762], [2.343, 0.386, 21.801], [9.571, 0.272, 19.684], [2.24, 7.275, 18.418], [7.656, 2.679, 18.108], [2.347, 4.382, 23.386], [2.416, 0.552, 19.6], [5.849, 2.914, 21.991], [0.42, 8.285, 18.047], [4.098, 5.674, 23.752], [0.595, 1.796, 22.284], [4.111, 8.482, 23.812], [7.592, 7.75, 18.013], [0.464, 6.807, 20.17], [5.85, 4.384, 23.38], [7.605, 8.482, 23.81], [5.856, 8.166, 21.989], [4.27, 7.88, 18.398], [4.137, 6.934, 20.156], [9.348, 5.642, 21.805], [2.251, 5.56, 19.688], [3.779, 9.81, 18.726], [9.358, 9.635, 23.381], [9.358, 8.164, 21.997], [3.988, 4.474, 19.553], [1.761, 4.777, 17.782], [6.094, 8.879, 19.013], [0.61, 8.479, 23.818], [5.86, 6.448, 18.089], [0.729, 3.006, 18.279], [10.173, 0.935, 15.963], [7.6, 1.798, 22.28], [5.858, 9.632, 23.381], [7.663, 6.658, 20.061], [4.172, 1.43, 20.229], [5.852, 0.39, 21.798], [7.596, 5.675, 23.758], [7.605, 7.049, 22.285], [4.102, 0.423, 23.754], [2.346, 2.91, 22.0], [9.354, 0.389, 21.794], [2.341, 5.638, 21.802], [9.004, 9.114, 18.745], [0.855, 7.098, 16.182], [0.885, 9.663, 19.507], [2.216, 5.206, 15.042], [0.599, 5.671, 23.763], [2.356, 9.632, 23.386], [7.632, 1.207, 19.936], [9.347, 2.917, 21.992], [0.627, 1.065, 14.132], [9.585, 5.429, 16.139], [2.027, 3.234, 14.229], [6.002, 1.38, 17.856], [9.125, 9.234, 13.012], [5.643, 1.992, 15.619], [2.323, 9.536, 13.683], [0.613, 2.729, 16.162], [9.587, 1.574, 18.083], [2.47, 7.418, 14.196], [5.058, 3.342, 12.235], [2.26, 1.793, 18.124], [8.268, 10.452, 12.152], [7.218, 9.097, 16.592], [8.977, 3.976, 14.551], [4.837, 5.836, 11.83], [0.434, 9.856, 16.794], [2.236, 6.036, 16.661], [6.332, 4.262, 13.964], [5.802, 5.701, 15.829]]}, "structure_after_r2SCAN": {"cell_angstrom": [10.5, 10.5, 29.0], "elements": "Si O Si O O O O O O Si O O Si O O O Si O O O Si O O O Si O O O O O Si O Si Si Si Si Si Si O O O O O Si Si O O O Si O O Si O Si Si O O Si O Si O O O O Si O O O O O Si O O O O Hf O O O O Hf O O Hf O Hf Hf O O O O O Hf O Hf O Hf O Hf Hf Hf O Hf O Hf O Hf O Hf O O Hf O O Hf O Hf O O O O O O Hf Hf Hf Hf O O O O Hf O O O O O O O O O Hf O O O Dy Dy O Al Dy O O O Dy Dy O O O O O O Al O Dy", "tags": "11010110011110111000000011111010111100011100100100101001100110111001000112222112122212121111211211121212221122211211221112111221122222221111221211111111111111111111", "positions_angstrom": [[1.519, -0.057, 12.981], [6.302, -0.039, 14.571], [9.562, 9.841, 6.469], [3.952, 6.628, 16.399], [8.583, 8.67, 5.861], [8.538, 4.811, 12.102], [1.998, 1.165, 11.949], [3.155, 3.699, 8.025], [9.185, 4.072, 5.765], [3.227, 5.473, 11.451], [2.904, 0.748, 9.578], [0.308, 0.516, 10.026], [8.046, 8.075, 9.574], [2.905, 9.26, 7.757], [4.526, 9.317, 9.794], [5.859, 3.222, 10.142], [3.05, 9.659, 9.287], [1.441, 1.63, 7.46], [7.373, 2.01, 5.944], [2.531, 6.176, 7.474], [7.741, 3.559, 6.396], [5.068, 5.57, 7.754], [2.299, 7.861, 5.534], [6.284, 1.317, 8.216], [1.642, 1.383, 10.359], [1.389, 2.866, 9.794], [9.565, 8.705, 9.737], [7.022, 6.851, 12.693], [9.018, 9.601, 14.566], [8.574, 0.166, 7.486], [7.606, 9.999, 15.363], [7.752, 3.458, 8.051], [5.436, 6.966, 12.632], [6.912, 2.532, 9.157], [8.341, 6.4, 11.876], [7.535, 1.086, 11.554], [7.122, 0.737, 6.959], [2.515, 6.272, 5.857], [0.587, 4.054, 7.48], [4.814, 6.791, 14.085], [7.475, 2.354, 12.615], [3.228, 5.575, 9.838], [2.121, 0.061, 5.556], [1.067, 1.28, 5.891], [5.615, 9.478, 10.973], [4.037, 5.784, 5.38], [10.129, 0.573, 5.557], [1.808, 8.892, 10.047], [3.575, 5.255, 8.309], [0.416, 9.106, 6.981], [8.148, 6.618, 10.269], [7.108, 8.424, 6.56], [0.376, 9.518, 12.102], [5.492, 5.781, 6.194], [1.964, 9.177, 6.431], [5.948, 0.514, 11.485], [5.076, 8.454, 12.099], [1.657, 3.068, 8.196], [7.347, 8.009, 8.12], [7.994, 3.806, 13.286], [7.035, 8.971, 10.43], [6.373, 9.893, 6.401], [2.399, 6.577, 12.223], [3.018, 3.966, 12.05], [0.326, 9.445, 10.395], [0.985, 2.749, 5.182], [1.237, 5.369, 5.309], [7.974, 1.719, 10.134], [6.233, 7.219, 5.928], [6.572, 4.59, 5.868], [0.334, 4.105, 5.879], [8.181, 0.945, 16.005], [9.634, 6.453, 17.879], [2.505, 7.835, 21.795], [0.742, 2.902, 23.61], [4.254, 6.722, 22.082], [6.0, 5.315, 21.596], [0.757, 1.343, 19.963], [4.127, 2.502, 14.206], [7.758, 0.095, 23.547], [5.85, -0.005, 19.348], [4.25, 2.906, 23.608], [0.748, 0.093, 23.553], [4.248, 1.471, 22.083], [9.448, 3.854, 17.777], [0.754, 6.719, 22.088], [9.546, 5.171, 19.495], [7.746, 2.904, 23.606], [7.424, 3.691, 19.378], [7.889, 6.218, 16.05], [9.402, 7.447, 12.49], [6.633, 3.401, 16.549], [9.496, 4.054, 23.183], [0.765, 3.979, 19.754], [5.91, 4.982, 19.556], [2.492, 0.058, 21.598], [9.721, -0.027, 19.494], [2.388, 6.957, 18.248], [7.785, 2.379, 17.898], [2.496, 4.053, 23.183], [2.564, 0.262, 19.396], [5.998, 2.586, 21.788], [0.554, 7.992, 17.895], [4.246, 5.345, 23.549], [0.744, 1.468, 22.081], [4.26, 8.154, 23.61], [7.734, 7.463, 17.817], [0.602, 6.51, 19.972], [5.999, 4.055, 23.177], [7.754, 8.154, 23.608], [6.004, 7.838, 21.786], [4.418, 7.594, 18.216], [4.294, 6.631, 19.963], [9.497, 5.314, 21.602], [2.405, 5.25, 19.5], [3.922, 9.512, 18.541], [9.507, 9.307, 23.179], [9.507, 7.836, 21.795], [4.142, 4.179, 19.344], [1.904, 4.49, 17.596], [6.233, 8.577, 18.836], [0.759, 8.151, 23.615], [5.998, 6.165, 17.883], [0.873, 2.714, 18.095], [10.264, 0.673, 15.84], [7.749, 1.47, 22.077], [6.007, 9.304, 23.178], [7.799, 6.357, 19.861], [4.307, 1.126, 20.036], [6.001, 0.062, 21.596], [7.745, 5.347, 23.555], [7.754, 6.721, 22.082], [4.25, 0.095, 23.552], [2.495, 2.582, 21.798], [9.502, 0.061, 21.592], [2.49, 5.31, 21.6], [9.139, 8.824, 18.554], [1.004, 6.901, 16.054], [1.029, 9.371, 19.335], [2.272, 5.016, 14.912], [0.748, 5.343, 23.56], [2.505, 9.304, 23.184], [7.778, 0.908, 19.742], [9.496, 2.589, 21.79], [0.737, 0.858, 14.043], [9.783, 5.152, 15.982], [2.072, 3.074, 14.096], [6.09, 1.101, 17.735], [9.245, 9.138, 12.897], [5.579, 1.689, 15.612], [2.524, 9.417, 13.607], [0.702, 2.498, 16.011], [9.734, 1.288, 17.916], [2.655, 7.302, 14.194], [5.139, 3.286, 12.217], [2.41, 1.5, 17.913], [8.476, 10.433, 12.072], [7.314, 8.839, 16.42], [9.124, 3.758, 14.399], [4.879, 5.693, 11.738], [0.565, 9.606, 16.65], [2.358, 5.8, 16.532], [6.493, 4.269, 13.762], [5.946, 5.452, 15.655]]}, "notes_on_the_results": {"known_limit": "Where our DFT code holds a lanthanide's 4f shell in the core, it uses pslibrary's PAW files with an added f projector. That projector was set by agreement with VASP, so a repeat in VASP isn't wholly independent. "}, "run_times": ["melt and quench of 2 cells with the learned potential PET-MAD, 64 runs (164 atoms): 2,226 to 5,604 s each on 4 vCPUs (AMD EPYC, Intel Xeon).", "r²SCAN relaxation in our DFT code, 128 runs (164 atoms): 126 to 999 s each on 16 vCPUs (AMD EPYC, Intel Xeon).", "HSE06 single point in our DFT code, 4 runs (164 atoms): 630 to 1,630 s each on 16 vCPUs (AMD EPYC, Intel Xeon)."]}